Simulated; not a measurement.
{"property": "hyperfine couplings of a paramagnetic defect, as ESR and ENDOR would see them", "host": "wurtzite AlN", "formula": "AlN", "defect": "Ca on a site of Al", "symbol": "Ca_Al", "charge": 1, "spin_S": "1", "method": "Every coupling is calculated by DFT, and not measured, in the plane-wave PAW program VASP 6.6.1 (a patched build), with the tensors as in Szász, Hornos, Marsman and Gali (Phys. Rev. B 88, 075202). Each is under its method's name: the screened hybrid HSE06; DD-PBE0, an unscreened hybrid with a share of 1/ε∞ = 0.236 of exact exchange (with ε∞ from r²SCAN in our DFT code); the meta-GGA r²SCAN; or the GGA PBEsol. With less exact exchange a trapped carrier tends to spread further. The cell has 160 sites, on r²SCAN's lattice from our DFT code, with the Γ point alone, a cutoff of 400 eV and the PAW files Al_GW, Ca_sv_GW and N. The starting structure and the spin came from an earlier search over sites, shapes and spins, in r²SCAN and HSE06 in our DFT code. HSE06 relaxed it at that spin, aiming at forces under 0.05 eV/Å. Each method was then made self-consistent at that one structure and spin, from HSE06's orbitals. To show the one k-point's error, which is probably smaller in the hybrids, PBEsol was also run on a 2×2×2 Monkhorst–Pack mesh. The contact term includes VASP's perturbative term for the core's polarisation at N, which VASP finds with a GGA's potential in every method. It leaves out the frozen core's polarisation at Al and Ca. No zero-field splitting is given, since this method can't give one for spins on heavier atoms or on separate anions. The calculation is scalar-relativistic, with no spin–orbit coupling, and so has no g shift and no orbital term. It has no vibrations either. Nuclear spins, moments and abundances are from EasySpin's table, after Stone (IAEA INDC(NDS)-0658 and 0650).", "lab_check": "For nuclei other than transition-metal guests' own, the method passed its check against 73 measured couplings of 45 centres: HSE06's median error in a coupling's size was 7%, with 65 within 30%. DD-PBE0's was 7%, r²SCAN's 10% and PBEsol's 19%. HSE06's median error in 16 measured quadrupole couplings' sizes was 8%, and 58 of 71 centres had the point group of their source's model. Signs weren't checked, and many of the measured values were read from abstracts or from others' tables. Another 8 measured centres have no finished calculation.", "known_error": "In tests in HSE06 on a few centres, the largest coupling of the atom with the most spin changed by up to 7% in a cell twice as large (5 centres, in SiC, AlN, Si₃N₄ and HfO₂), by up to 3% with a higher cutoff and finer grids (9 centres), and by under 1% when relaxed further (10). In the first two of those tests, weaker couplings changed by up to 11% and 6%. All of those were at the Γ point. For five more centres in smaller cells of InGaZnO₄, In₂O₃ and ZnO, three of them at a mean-value point, the higher cutoff and finer grids changed none by over 4%. In narrower gaps the spin reaches further, and the errors are larger: for Se⁺ in Si, in PBEsol, 512 sites on a mesh changed the nearest Si's coupling by about 20%, and a weaker one by over a factor of two. Each PAW file was tested on a few small radicals or free ions, against all-electron X2C in PySCF in the same functional, with the coupling's operator by our own code. Each isotope below has VASP's error in a for the worst test with s-like spin, and for the worst with pure p or d spin, whose a comes from polarisation alone, where there was such a test. Those errors are percentages of the all-electron HSE06 value, and a positive one lies on the side away from zero. With p or d spin, much of r²SCAN's and PBEsol's difference from HSE06 in a is this error in the core's treatment, so b and the atoms' spins compare the functionals more fairly. The field gradients weren't tested in that way. Quadrupole couplings of B, Zn, Ga, Ge and In may be somewhat off. Searching 61 defects again, with three times the random moves, found a lower state at 7 of their 183 stable charges (4%).", "definitions": "Couplings are for H = S·A·I, with the state's whole spin S, and include the sign of the isotope's magnetic moment. The isotropic part a is the contact term. The axial part b is half of the dipolar principal value of largest size, so an axial tensor has a + 2b along its axis and a − b across it. At g = 2, 28.0 MHz splits a line by 1 mT. Vzz is the electric field gradient's principal value of largest size, and η is |Vxx − Vyy|/|Vzz|. In the methods other than HSE06, b and Vzz are from the principal values whose axes lie nearest to HSE06's. An atom's spin is the net spin, in electrons, of all the space that is nearer to it than to any other atom, so a vacancy's is shared among its neighbours. The parts by angular momentum are those within its PAW sphere, which misses much of a diffuse orbital and can take in some of a neighbour's. Places are in Å from the defect's middle. They and the axes are in the Cartesian frame of the primitive cell below. A small v is a vacancy.", "notes": ["The quadrupole coupling of Al may be somewhat too small, through its PAW file."], "structure_in_HSE06": {"in_words": "One Ca lies on a 4-fold site of Al, with 5 N at 2.16 to 2.85 Å.", "atoms_as_element_x_y_z_spin": ["Ca 0.00 0.00 0.00 0.10", "N 0.00 -2.10 -0.52 0.03", "N 0.00 -0.06 2.23 0.01", "N 1.89 1.02 -0.58 0.75", "N -1.89 1.03 -0.58 0.75"]}, "spin_on_all_atoms_by_element": {"HSE06": {"Al": -0.01, "Ca": 0.1, "N": 1.91}, "DD-PBE0": {"Al": 0.0, "Ca": 0.1, "N": 1.91}, "r²SCAN": {"Al": -0.01, "Ca": 0.1, "N": 1.91}, "PBEsol": {"Al": 0.03, "Ca": 0.09, "N": 1.88}, "PBEsol on the mesh": {"Al": 0.03, "Ca": 0.09, "N": 1.88}}, "isotopes": {"⁴³Ca": {"I": "7/2", "γ/2π_MHz/T": -2.869, "Q_barn": -0.0408, "natural_abundance_percent": 0.135, "tests_on_radicals": {"with s-like spin": {"all_electron_a_in_HSE06_MHz": -299, "VASP's_error_percent": {"HSE06": 2, "r²SCAN": 3, "PBEsol": 3}}, "VASP's_error_in_b_in_HSE06_percent": -3}}, "¹⁴N": {"I": "1", "γ/2π_MHz/T": 3.078, "Q_barn": 0.02044, "natural_abundance_percent": 99.632, "tests_on_radicals": {"with s-like spin": {"all_electron_a_in_HSE06_MHz": 127, "VASP's_error_percent": {"HSE06": 2, "r²SCAN": 13, "PBEsol": 5}}, "with pure p spin": {"all_electron_a_in_HSE06_MHz": 26.2, "VASP's_error_percent": {"HSE06": 6, "r²SCAN": 67, "PBEsol": 22}}, "VASP's_error_in_b_in_HSE06_percent": 3}}, "²⁷Al": {"I": "5/2", "γ/2π_MHz/T": 11.103, "Q_barn": 0.1466, "natural_abundance_percent": 100.0, "tests_on_radicals": {"with s-like spin": {"all_electron_a_in_HSE06_MHz": 640, "VASP's_error_percent": {"HSE06": -1, "r²SCAN": -5, "PBEsol": 0}}, "with pure p spin": {"all_electron_a_in_HSE06_MHz": -118, "VASP's_error_percent": {"HSE06": 4, "r²SCAN": 11, "PBEsol": -4}}, "VASP's_error_in_b_in_HSE06_percent": 0}}}, "about_the_shells": "No symmetry was imposed on the runs. The approximate point group has those of the crystal's operations that keep the nearby atoms within 0.07 Å (0.2 Å in a flexible network, if its bonds match), and the main spins and their couplings within 15%, in HSE06 or on a mesh if one was run. Spins and tensors are averaged over it, since the supercell and its k-point often have less symmetry than the defect. Where they split like nuclei by more than that, the group found is too low. A shell is the nuclei of one element that lie about as far from the defect's middle and whose principal values match within about 5% of the largest, by symmetry or by chance. Its values are their mean, and its place, neighbours and axis are those of one of them. Only the defect's own atoms, those with the most spin and the most strongly coupled are given, and none that lies nearly as close to the defect's image in the next cell. The values are for one frozen structure, whose spin can be gathered on fewer atoms than ESR finds. A real centre that hops or tunnels between like distortions shows their average, and one on another of the host's sites may differ.", "approximate_point_group": "Cs", "shells": [{"nucleus": "⁴³Ca", "count": 1, "role": "the defect's own", "place_Å": "0.00 0.00 0.00", "from_the_nearest_atom_with_the_most_spin_Å": 2.23, "neighbours": "5 N at 2.16 to 2.85 Å", "spin_on_each_atom": {"HSE06": 0.099, "DD-PBE0": 0.099, "r²SCAN": 0.097, "PBEsol": 0.09, "PBEsol on the mesh": 0.09}, "spin_in_its_sphere_in_HSE06": {"s": 0.015, "p": 0.023, "d": 0.068}, "isotropic_a_MHz": {"HSE06": -21.3, "DD-PBE0": -20.8, "r²SCAN": -10.1, "PBEsol": 5.32, "PBEsol on the mesh": 3.21}, "axial_b_MHz": {"HSE06": 3.48, "DD-PBE0": 3.49, "r²SCAN": 3.56, "PBEsol": 3.44, "PBEsol on the mesh": 3.56}, "principal_values_in_HSE06_MHz": [-27.8, -21.8, -14.3], "quadrupole_coupling_eQVzz/h_MHz": {"HSE06": -3.85, "DD-PBE0": -3.84, "r²SCAN": -3.15, "PBEsol": -2.59, "PBEsol on the mesh": -2.48}, "η_in_HSE06": 0.95}, {"nucleus": "¹⁴N", "count": 2, "role": "the one with the most spin in HSE06", "place_Å": "1.89 1.02 -0.58", "neighbours": "3 Al at 1.91 to 1.94 Å and 1 Ca at 2.23 Å", "spin_on_each_atom": {"HSE06": 0.755, "DD-PBE0": 0.752, "r²SCAN": 0.687, "PBEsol": 0.521, "PBEsol on the mesh": 0.541}, "spin_in_its_sphere_in_HSE06": {"s": 0.018, "p": 0.493}, "isotropic_a_MHz": {"HSE06": 11.2, "DD-PBE0": 10.9, "r²SCAN": 20.5, "PBEsol": 6.86, "PBEsol on the mesh": 7.15}, "core's_part_of_a_in_HSE06_MHz": -17.7, "axial_b_MHz": {"HSE06": 17.9, "DD-PBE0": 17.8, "r²SCAN": 16.6, "PBEsol": 12.2, "PBEsol on the mesh": 12.5}, "principal_values_in_HSE06_MHz": [46.9, -6.67, -6.64], "axis_of_b_in_HSE06": "0.83 0.46 -0.32", "quadrupole_coupling_eQVzz/h_MHz": {"HSE06": 5.24, "DD-PBE0": 5.22, "r²SCAN": 4.66, "PBEsol": 3.18, "PBEsol on the mesh": 3.31}, "η_in_HSE06": 0.02}, {"nucleus": "²⁷Al", "count": 2, "place_Å": "1.60 2.75 0.18", "from_the_nearest_atom_with_the_most_spin_Å": 1.91, "neighbours": "4 N at 1.85 to 1.91 Å", "spin_on_each_atom": {"HSE06": -0.005, "DD-PBE0": -0.005, "r²SCAN": -0.006, "PBEsol": -0.001, "PBEsol on the mesh": -0.002}, "spin_in_its_sphere_in_HSE06": {"s": -0.003, "p": -0.006, "d": 0.003}, "isotropic_a_MHz": {"HSE06": -14.0, "DD-PBE0": -13.9, "r²SCAN": -13.1, "PBEsol": -9.42, "PBEsol on the mesh": -9.58}, "axial_b_MHz": {"HSE06": 0.41, "DD-PBE0": 0.41, "r²SCAN": 0.28, "PBEsol": 0.21, "PBEsol on the mesh": 0.23}, "principal_values_in_HSE06_MHz": [-14.6, -14.2, -13.2], "axis_of_b_in_HSE06": "-0.05 0.93 0.38", "quadrupole_coupling_eQVzz/h_MHz": {"HSE06": 6.47, "DD-PBE0": 6.46, "r²SCAN": 5.71, "PBEsol": 4.84, "PBEsol on the mesh": 4.91}, "η_in_HSE06": 0.7}, {"nucleus": "²⁷Al", "count": 2, "place_Å": "3.22 -0.11 0.18", "from_the_nearest_atom_with_the_most_spin_Å": 1.91, "neighbours": "4 N at 1.86 to 1.91 Å", "spin_on_each_atom": {"HSE06": -0.004, "DD-PBE0": -0.004, "r²SCAN": -0.005, "PBEsol": -0.001, "PBEsol on the mesh": -0.001}, "spin_in_its_sphere_in_HSE06": {"s": -0.003, "p": -0.006, "d": 0.003}, "isotropic_a_MHz": {"HSE06": -12.6, "DD-PBE0": -12.5, "r²SCAN": -11.6, "PBEsol": -8.39, "PBEsol on the mesh": -9.31}, "axial_b_MHz": {"HSE06": 0.48, "DD-PBE0": 0.48, "r²SCAN": 0.33, "PBEsol": 0.26, "PBEsol on the mesh": 0.3}, "principal_values_in_HSE06_MHz": [-13.2, -13.0, -11.7], "axis_of_b_in_HSE06": "0.74 -0.56 0.38", "quadrupole_coupling_eQVzz/h_MHz": {"HSE06": 6.59, "DD-PBE0": 6.58, "r²SCAN": 5.82, "PBEsol": 4.96, "PBEsol on the mesh": 5.11}, "η_in_HSE06": 0.5}, {"nucleus": "²⁷Al", "count": 2, "place_Å": "-1.61 0.86 -2.49", "from_the_nearest_atom_with_the_most_spin_Å": 1.94, "neighbours": "4 N at 1.85 to 1.94 Å", "spin_on_each_atom": {"HSE06": -0.002, "DD-PBE0": -0.002, "r²SCAN": -0.003, "PBEsol": 0.001, "PBEsol on the mesh": 0.001}, "spin_in_its_sphere_in_HSE06": {"s": -0.003, "p": -0.005, "d": 0.003}, "isotropic_a_MHz": {"HSE06": -11.2, "DD-PBE0": -11.1, "r²SCAN": -11.0, "PBEsol": -7.88, "PBEsol on the mesh": -8.08}, "axial_b_MHz": {"HSE06": 0.48, "DD-PBE0": 0.48, "r²SCAN": 0.35, "PBEsol": 0.32, "PBEsol on the mesh": 0.33}, "principal_values_in_HSE06_MHz": [-11.8, -11.5, -10.2], "axis_of_b_in_HSE06": "-0.27 0.19 0.94", "quadrupole_coupling_eQVzz/h_MHz": {"HSE06": 9.41, "DD-PBE0": 9.4, "r²SCAN": 8.64, "PBEsol": 7.74, "PBEsol on the mesh": 7.81}, "η_in_HSE06": 0.44}, {"nucleus": "¹⁴N", "count": 2, "place_Å": "4.69 0.83 -0.46", "from_the_nearest_atom_with_the_most_spin_Å": 2.8, "neighbours": "4 Al at 1.86 to 1.91 Å", "spin_on_each_atom": {"HSE06": 0.059, "DD-PBE0": 0.06, "r²SCAN": 0.066, "PBEsol": 0.073, "PBEsol on the mesh": 0.077}, "spin_in_its_sphere_in_HSE06": {"s": 0.002, "p": 0.044}, "isotropic_a_MHz": {"HSE06": 2.14, "DD-PBE0": 2.08, "r²SCAN": 2.62, "PBEsol": 0.97, "PBEsol on the mesh": 1.21}, "core's_part_of_a_in_HSE06_MHz": -1.6, "axial_b_MHz": {"HSE06": 1.72, "DD-PBE0": 1.73, "r²SCAN": 1.89, "PBEsol": 1.89, "PBEsol on the mesh": 2.04}, "principal_values_in_HSE06_MHz": [5.57, 0.43, 0.42], "axis_of_b_in_HSE06": "1.00 -0.05 0.03", "quadrupole_coupling_eQVzz/h_MHz": {"HSE06": -0.11, "DD-PBE0": -0.12, "r²SCAN": -0.12, "PBEsol": -0.11, "PBEsol on the mesh": -0.15}, "η_in_HSE06": 0.81}, {"nucleus": "¹⁴N", "count": 2, "place_Å": "3.14 3.55 -0.46", "from_the_nearest_atom_with_the_most_spin_Å": 2.82, "neighbours": "4 Al at 1.85 to 1.90 Å", "spin_on_each_atom": {"HSE06": 0.057, "DD-PBE0": 0.057, "r²SCAN": 0.063, "PBEsol": 0.063, "PBEsol on the mesh": 0.062}, "spin_in_its_sphere_in_HSE06": {"s": 0.002, "p": 0.043}, "isotropic_a_MHz": {"HSE06": 1.61, "DD-PBE0": 1.56, "r²SCAN": 2.08, "PBEsol": 0.7, "PBEsol on the mesh": 0.87}, "core's_part_of_a_in_HSE06_MHz": -1.56, "axial_b_MHz": {"HSE06": 1.63, "DD-PBE0": 1.64, "r²SCAN": 1.78, "PBEsol": 1.59, "PBEsol on the mesh": 1.61}, "principal_values_in_HSE06_MHz": [4.88, -0.04, 0.0], "axis_of_b_in_HSE06": "0.44 0.90 0.03", "quadrupole_coupling_eQVzz/h_MHz": {"HSE06": 0.16, "DD-PBE0": 0.16, "r²SCAN": 0.18, "PBEsol": 0.14, "PBEsol on the mesh": 0.11}, "η_in_HSE06": 0.55}, {"nucleus": "²⁷Al", "count": 2, "place_Å": "3.13 5.34 0.15", "from_the_nearest_atom_with_the_most_spin_Å": 4.54, "neighbours": "4 N at 1.87 to 1.90 Å", "spin_on_each_atom": {"HSE06": 0.005, "DD-PBE0": 0.005, "r²SCAN": 0.005, "PBEsol": 0.005, "PBEsol on the mesh": 0.005}, "spin_in_its_sphere_in_HSE06": {"p": 0.003, "d": 0.001}, "isotropic_a_MHz": {"HSE06": 1.51, "DD-PBE0": 1.62, "r²SCAN": 1.31, "PBEsol": 0.41, "PBEsol on the mesh": 1.11}, "axial_b_MHz": {"HSE06": 0.81, "DD-PBE0": 0.81, "r²SCAN": 0.85, "PBEsol": 0.77, "PBEsol on the mesh": 0.81}, "principal_values_in_HSE06_MHz": [3.13, 0.73, 0.68], "axis_of_b_in_HSE06": "-0.03 0.94 0.35", "quadrupole_coupling_eQVzz/h_MHz": {"HSE06": -2.5, "DD-PBE0": -2.5, "r²SCAN": -2.39, "PBEsol": -2.21, "PBEsol on the mesh": -2.12}, "η_in_HSE06": 0.57}], "agreement_between_methods": {"about": "Each is against HSE06. The overlap is 1 − Σ|s − s′|/Σ(|s| + |s′|) over all atoms, and is 1 where their spins are the same. The counts and the mean are over the shells above that have a principal value of 5 MHz or more in HSE06, and the mean is of the changes' sizes, in the principal value whose axis lies nearest to that of HSE06's largest. DD-PBE0 has nearly HSE06's share of exact exchange in this host, so their agreement is little test.", "DD-PBE0": {"overlap_of_the_atoms'_spins": 1.0, "shells_with_the_same_sign_of_a": "6 of 6", "same_strongest_shell": true, "mean_change_in_the_largest_principal_value_percent": 1}, "r²SCAN": {"overlap_of_the_atoms'_spins": 0.93, "shells_with_the_same_sign_of_a": "6 of 6", "same_strongest_shell": true, "mean_change_in_the_largest_principal_value_percent": 15}, "PBEsol": {"overlap_of_the_atoms'_spins": 0.77, "shells_with_the_same_sign_of_a": "5 of 6", "same_strongest_shell": true, "mean_change_in_the_largest_principal_value_percent": 42}}, "host_crystal": {"space_group": "P6_3mc", "primitive_cell_Å": ["3.1071 0.0000 0.0000", "-1.5536 2.6908 0.0000", "0.0000 0.0000 4.9789"], "supercell_matrix": [[-4, 0, 0], [1, -2, 2], [2, 5, 0]], "nearest_image_Å": 12.4}, "run_times": ["a rough start in PBEsol or PBEsol+U, an HSE06 relaxation, and the couplings in HSE06 and then in the three other methods, and in PBEsol on a mesh, in VASP (160 atoms): 3,515 s on 16 vCPUs (AMD EPYC)."]}